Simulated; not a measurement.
{"material": "amorphous SiO₂/largely crystalline HfO₂ with an oxide layer of 50% La and 50% Y", "family": "dipole layers between amorphous silica and largely crystalline hafnia", "design": {"dopant": "Y", "codopant": "La", "share": 50}, "added_cations_1e14_per_cm2": {"La": 3.63, "Y": 3.63}, "method": "Learned potentials made this structure. NEP89 quenched the two films, and PET-MAD relaxed them, and then, with every mass set to 25 u, melted the middle of the stack at 5000 K, held it at 3200 K for 4.5 ps, cooled it to 1400 K in 9 ps and then to 100 K, and relaxed it. r²SCAN at 500 eV (PAW, Γ point, dipole correction) then relaxed it for up to 12 steps, towards 0.12 eV/Å. Atoms tagged 0 stayed where the potentials put them, and those tagged 2 moved as one body. The undoped stacks' and crystalline oxides' values were calculated beforehand in the DFT code, with the same PAW files. A threshold shift is the vacuum step of a blank, which is the same stack with a layer of HfO₂, less this stack's.", "check_against_measurements": "This method missed its check: for six elements, differences between mean shifts were 0.32 V off, where 0.25 was allowed and predicting no change gives 0.44. That supports a large change's direction, and not its size. The other quantities are unchecked. Measured with Y alone, in other stacks: −0.14 V for 0.1 nm of its oxide, and −0.22 V for 0.7 nm (Zheng et al., IEEE Transactions on Electron Devices, 2022).", "limits": "There is no silicon channel, gate metal or fixed charge, and the layer was put at the interface by hand. The potentials have no explicit long-range electrostatics. PET-MAD's energies favour large dipoles more than r²SCAN's do, so it probably exaggerates differences between layers. The slab's free faces can set its gap. The melt's height is fixed by an assumed volume for each oxide, which the added thickness mostly repeats.", "note": "This is one small glass. Its step scatters from glass to glass by 0.6 to 1.2 V, depending on the layer, so only the mean of many is a prediction. A state's shares are as the DFT code divides it among the atoms, and another division would give other shares.", "zero_of_the_shifts": "The blank only adds HfO₂ to HfO₂, which should shift nothing, yet its vacuum step lies 0.26 ± 0.05 V from that of the stack with no layer, for an unknown cause. So the zero of these shifts is unsure by about that much, and those from the blank were mostly more negative than the measured ones.", "threshold_shift_of_all_cells_V": {"mean": -0.47, "standard_error": 0.073, "cells": 127, "mean_from_the_stack_with_no_layer": -0.209}, "left_out_of_the_mean_because": "the gap was under 0.2 eV", "r2SCAN": {"vacuum_step_hafnia_less_silica_eV": -0.82, "slab_gap_eV": 0.028, "highest_filled_state_shares": {"O": 0.93, "Si": 0.03, "Hf": 0.04, "Y": 0.0, "La": 0.0}, "lowest_empty_state_shares": {"O": 0.92, "Si": 0.01, "Hf": 0.01, "Y": 0.01, "La": 0.04}, "threshold_shift_V": -0.235, "largest_force_left_eV_per_angstrom": 0.089, "dopants": {"La": {"effective_coordination_number": 5.25, "oxygen_bond_angstrom": 2.409, "share_of_its_oxygens_on_Si": 0.33, "share_of_its_oxygens_on_Hf": 0.5}, "Y": {"effective_coordination_number": 5.24, "oxygen_bond_angstrom": 2.235, "share_of_its_oxygens_on_Si": 0.29, "share_of_its_oxygens_on_Hf": 0.57}}, "Si_O_Si_bridges": 43, "oxygens_on_one_Si": 8, "O_O_bonds": 0}, "structure_from_the_learned_potentials": {"cell_angstrom": [10.5, 10.5, 30.0], "elements": "O Si O O O Si Si Si Si O O Si O O Si O O Si O O O Si O O O O O Si Si Si O O O O O Si O Si O Si O O O Si Si O O O Si Si O O Si O Si O O O O O O Si O O Si O O O O O O Si Hf O O Hf O Hf O Hf O O Hf O Hf O O O O O Hf Hf Hf O O Hf O O O Hf O Hf O Hf O O O O Hf Hf Hf Hf O Hf O O O Hf O O O O O Hf O Hf O O O O Hf O O O O Hf O O O O O Hf O O Y Y O La O O La Y O La O O O O Y O La O O O", "tags": "00010110100001111010110111100011010001011100000110011110100001100101011122221121112222111111222122112222111122111222211221212211111221112122221111111111111111111111", "positions_angstrom": [[9.705, 2.914, 5.552], [5.353, 4.503, 6.963], [2.316, 9.972, 6.076], [6.167, 4.1, 11.045], [0.91, 6.389, 7.892], [1.36, 7.057, 14.517], [6.803, 0.95, 13.215], [0.956, 6.766, 6.293], [2.324, 7.28, 11.807], [6.154, 0.969, 8.158], [7.594, 1.298, 5.99], [10.492, 2.656, 8.702], [0.578, 3.699, 7.606], [9.971, 9.844, 13.274], [4.37, 2.023, 11.555], [1.653, 7.275, 10.322], [2.21, 10.009, 10.323], [9.18, 1.547, 6.328], [4.938, 9.927, 10.337], [6.654, 5.392, 6.583], [1.096, 4.14, 11.973], [3.538, 9.892, 11.212], [1.204, 1.643, 9.08], [1.178, 7.358, 12.898], [9.615, 10.313, 15.874], [5.756, 1.983, 12.386], [0.969, 5.527, 14.866], [7.882, 5.614, 7.589], [3.874, 9.891, 6.613], [2.011, 6.292, 9.078], [0.262, 8.095, 15.161], [6.277, 6.478, 10.06], [5.508, 2.968, 6.446], [3.15, 5.884, 11.969], [10.183, 0.298, 5.979], [0.75, 9.684, 6.542], [4.953, 0.424, 5.91], [7.244, 7.732, 9.618], [9.308, 1.839, 7.927], [2.519, 4.51, 11.35], [10.148, 10.396, 10.57], [3.541, 3.362, 11.802], [0.666, 5.363, 5.47], [6.073, 1.426, 6.592], [3.725, 6.947, 6.775], [9.153, 5.271, 6.744], [5.13, 4.514, 8.584], [2.284, 4.824, 9.748], [10.217, 3.325, 11.716], [10.303, 4.247, 6.285], [4.221, 5.457, 6.318], [9.976, 3.285, 10.082], [0.922, 0.072, 9.548], [10.439, 1.794, 12.266], [6.301, 4.848, 9.689], [3.804, 10.355, 8.177], [8.028, 0.665, 12.133], [2.442, 7.147, 5.839], [4.506, 8.368, 6.538], [0.769, 9.697, 8.175], [0.193, 8.203, 6.076], [9.547, 9.142, 14.745], [6.058, 10.127, 13.653], [7.91, 7.113, 8.239], [4.909, 0.551, 9.127], [3.464, 8.468, 11.991], [7.689, 4.542, 8.81], [4.489, 1.882, 9.935], [3.37, 6.848, 8.372], [3.56, 0.72, 12.135], [9.695, 5.031, 17.012], [9.635, 0.388, 12.078], [0.913, 6.562, 24.092], [0.905, 2.559, 22.523], [0.913, 5.085, 22.708], [4.411, 1.308, 24.104], [7.898, 9.04, 18.834], [2.642, 10.186, 19.063], [2.662, 5.411, 24.524], [0.91, 2.381, 20.304], [2.888, 7.441, 14.901], [6.185, 0.813, 17.028], [6.16, 3.971, 22.998], [6.163, 0.159, 24.53], [0.909, 1.304, 24.103], [7.909, 10.338, 22.709], [6.18, 1.198, 20.328], [2.612, 3.724, 20.847], [2.718, 9.0, 20.809], [5.652, 7.572, 16.088], [9.649, 5.074, 19.082], [4.361, 2.3, 20.386], [7.911, 6.56, 24.094], [4.408, 7.808, 22.516], [0.911, 10.34, 22.702], [1.018, 4.199, 16.369], [2.66, 2.601, 24.478], [7.906, 2.561, 22.518], [2.62, 9.798, 17.063], [9.661, 10.194, 19.274], [6.163, 7.851, 24.471], [7.91, 1.309, 24.102], [4.412, 10.336, 22.715], [2.661, 3.969, 23.002], [9.734, 1.182, 20.67], [4.272, 3.625, 18.863], [2.565, 1.207, 20.561], [6.161, 3.637, 20.862], [6.161, 9.222, 22.999], [9.66, 9.225, 22.988], [6.188, 10.381, 18.776], [2.656, 5.074, 19.146], [0.834, 0.93, 18.593], [4.412, 6.555, 24.099], [2.655, 7.854, 24.469], [9.653, 2.605, 24.48], [7.907, 7.81, 22.509], [0.903, 7.547, 20.42], [0.824, 8.948, 18.988], [9.662, 5.416, 24.522], [4.41, 5.084, 22.709], [4.321, 6.341, 18.738], [9.661, 7.856, 24.459], [4.485, 7.634, 20.39], [4.408, 2.557, 22.519], [2.66, 9.222, 22.994], [6.371, 4.065, 16.802], [6.798, 5.801, 14.091], [9.735, 3.744, 20.835], [2.702, 6.494, 20.665], [7.825, 7.622, 20.333], [9.662, 0.161, 24.52], [6.161, 5.409, 24.522], [9.591, 9.0, 20.899], [6.167, 6.48, 20.584], [7.951, 2.333, 20.388], [2.656, 0.159, 24.523], [7.95, 6.298, 18.638], [7.91, 5.088, 22.706], [0.913, 7.81, 22.505], [6.158, 2.602, 24.473], [9.659, 3.973, 23.003], [7.266, 2.062, 14.314], [0.912, 6.194, 18.926], [6.162, 4.92, 18.968], [3.693, 7.623, 16.927], [8.163, 1.024, 18.725], [5.726, 7.895, 13.903], [10.298, 2.553, 16.11], [8.085, 3.624, 18.89], [4.558, 2.518, 16.746], [1.08, 0.78, 16.321], [9.579, 6.508, 20.6], [8.114, 2.284, 16.629], [4.234, 1.024, 18.731], [9.016, 4.034, 12.443], [0.944, 3.69, 18.712], [2.646, 5.211, 17.106], [7.024, 3.984, 12.996], [8.186, 8.279, 14.687], [7.831, 6.366, 16.125], [6.154, 8.998, 20.865], [2.391, 2.561, 16.032], [4.504, 8.958, 18.788]]}, "structure_after_r2SCAN": {"cell_angstrom": [10.5, 10.5, 30.0], "elements": "O Si O O O Si Si Si Si O O Si O O Si O O Si O O O Si O O O O O Si Si Si O O O O O Si O Si O Si O O O Si Si O O O Si Si O O Si O Si O O O O O O Si O O Si O O O O O O Si Hf O O Hf O Hf O Hf O O Hf O Hf O O O O O Hf Hf Hf O O Hf O O O Hf O Hf O Hf O O O O Hf Hf Hf Hf O Hf O O O Hf O O O O O Hf O Hf O O O O Hf O O O O Hf O O O O O Hf O O Y Y O La O O La Y O La O O O O Y O La O O O", "tags": "00010110100001111010110111100011010001011100000110011110100001100101011122221121112222111111222122112222111122111222211221212211111221112122221111111111111111111111", "positions_angstrom": [[9.705, 2.914, 5.552], [5.353, 4.503, 6.963], [2.316, 9.972, 6.076], [6.148, 4.052, 11.02], [0.91, 6.389, 7.892], [1.527, 7.363, 14.44], [6.831, 0.894, 13.106], [0.956, 6.766, 6.293], [2.331, 7.329, 11.757], [6.154, 0.969, 8.158], [7.594, 1.298, 5.99], [10.492, 2.656, 8.702], [0.578, 3.699, 7.606], [10.028, 10.092, 13.364], [4.343, 2.029, 11.547], [1.64, 7.292, 10.299], [2.244, 10.004, 10.296], [9.18, 1.547, 6.328], [4.982, 9.941, 10.338], [6.654, 5.392, 6.583], [1.072, 4.212, 11.992], [3.564, 9.908, 11.182], [1.204, 1.643, 9.08], [1.209, 7.601, 12.845], [9.721, 10.487, 16.001], [5.734, 1.95, 12.375], [1.019, 5.891, 14.836], [7.882, 5.614, 7.589], [3.874, 9.891, 6.613], [2.011, 6.292, 9.078], [0.696, 8.595, 15.163], [6.266, 6.457, 10.063], [5.508, 2.968, 6.446], [3.104, 5.915, 12.004], [10.183, 0.298, 5.979], [0.75, 9.684, 6.542], [4.953, 0.424, 5.91], [7.216, 7.706, 9.602], [9.308, 1.839, 7.927], [2.504, 4.53, 11.364], [10.204, 10.411, 10.598], [3.521, 3.373, 11.826], [0.666, 5.363, 5.47], [6.073, 1.426, 6.592], [3.725, 6.947, 6.775], [9.153, 5.271, 6.744], [5.13, 4.514, 8.584], [2.293, 4.834, 9.764], [10.188, 3.421, 11.679], [10.303, 4.247, 6.285], [4.221, 5.457, 6.318], [9.98, 3.35, 10.052], [0.946, 0.072, 9.535], [10.399, 1.903, 12.235], [6.3, 4.824, 9.678], [3.804, 10.355, 8.177], [8.037, 0.654, 12.003], [2.442, 7.147, 5.839], [4.506, 8.368, 6.538], [0.769, 9.697, 8.175], [0.193, 8.203, 6.076], [9.747, 9.341, 14.82], [6.106, 10.051, 13.516], [7.91, 7.113, 8.239], [4.909, 0.551, 9.127], [3.534, 8.455, 11.905], [7.689, 4.542, 8.81], [4.444, 1.874, 9.93], [3.37, 6.848, 8.372], [3.537, 0.716, 12.136], [9.783, 4.956, 16.765], [9.656, 0.476, 12.05], [1.106, 6.655, 23.809], [1.098, 2.652, 22.241], [1.106, 5.178, 22.425], [4.604, 1.401, 23.821], [8.107, 9.068, 18.569], [2.847, 10.292, 18.844], [2.855, 5.504, 24.241], [1.1, 2.449, 20.038], [3.114, 7.598, 14.698], [6.417, 0.86, 16.856], [6.353, 4.064, 22.715], [6.356, 0.252, 24.247], [1.102, 1.398, 23.82], [8.102, 10.431, 22.426], [6.404, 1.255, 20.174], [2.802, 3.798, 20.565], [2.898, 9.072, 20.539], [5.764, 7.512, 15.908], [9.808, 5.112, 18.852], [4.579, 2.384, 20.148], [8.104, 6.654, 23.811], [4.6, 7.901, 22.233], [1.104, 10.433, 22.419], [1.168, 4.386, 16.177], [2.852, 2.694, 24.195], [8.099, 2.654, 22.235], [2.974, 10.154, 16.768], [9.872, 10.24, 18.932], [6.356, 7.944, 24.189], [8.103, 1.402, 23.819], [4.605, 10.429, 22.432], [2.854, 4.062, 22.719], [9.952, 1.233, 20.352], [4.431, 3.652, 18.562], [2.75, 1.284, 20.286], [6.328, 3.71, 20.562], [6.354, 9.316, 22.717], [9.853, 9.318, 22.705], [6.409, 10.399, 18.668], [2.844, 5.13, 18.918], [1.04, 1.022, 18.297], [4.604, 6.648, 23.816], [2.848, 7.947, 24.186], [9.846, 2.698, 24.197], [8.1, 7.904, 22.226], [1.087, 7.636, 20.135], [1.085, 9.012, 18.64], [9.855, 5.509, 24.239], [4.603, 5.178, 22.426], [4.526, 6.348, 18.53], [9.854, 7.949, 24.176], [4.667, 7.68, 20.144], [4.6, 2.65, 22.236], [2.852, 9.315, 22.711], [6.507, 4.014, 16.495], [6.782, 5.882, 13.862], [9.927, 3.806, 20.54], [2.868, 6.561, 20.393], [8.035, 7.664, 20.067], [9.855, 0.254, 24.237], [6.354, 5.502, 24.239], [9.834, 9.067, 20.571], [6.37, 6.544, 20.323], [8.158, 2.373, 20.144], [2.849, 0.252, 24.24], [8.129, 6.318, 18.386], [8.103, 5.181, 22.424], [1.106, 7.903, 22.222], [6.351, 2.695, 24.19], [9.852, 4.066, 22.72], [7.353, 1.983, 14.208], [1.074, 6.254, 18.638], [6.326, 4.952, 18.709], [3.875, 7.624, 16.786], [8.318, 1.043, 18.506], [5.54, 7.829, 13.698], [10.613, 2.686, 15.672], [8.255, 3.64, 18.61], [4.73, 2.384, 16.529], [1.31, 0.825, 16.055], [9.773, 6.56, 20.337], [8.377, 2.277, 16.408], [4.52, 1.037, 18.58], [8.984, 4.151, 12.391], [1.134, 3.766, 18.408], [2.822, 5.401, 16.862], [7.004, 3.966, 12.96], [8.539, 8.312, 14.785], [7.927, 6.387, 15.888], [6.334, 9.079, 20.534], [2.542, 2.746, 15.823], [4.634, 8.988, 18.52]]}, "run_times": ["melt and quench of 2 cells with the learned potential PET-MAD, 64 runs (164 atoms): 2,555 to 6,030 s each on 4 vCPUs (AMD EPYC, Intel Xeon).", "r²SCAN relaxation, 128 runs (164 atoms): 91 to 1,056 s each on 16 vCPUs (AMD EPYC, Intel Xeon).", "HSE06 single point, 4 runs (164 atoms): 394 to 1,043 s each on 16 vCPUs (AMD EPYC, Intel Xeon)."]}